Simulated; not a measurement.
{"material": "amorphous Tm₀.₇La₀.₃O₁.₂₉N₀.₁₄ on GaN", "family": "amorphous insulators on GaN and silicon carbide", "design": {"channel": "GaN", "host": "Tm", "guest": "La", "share": 0.3, "nitrogen": 0.1}, "what": "one periodic stack of amorphous Tm₀.₇La₀.₃O₁.₂₉N₀.₁₄ and GaN(0001), with two interfaces", "formula": "Ga120La13Tm30H18N127O63", "method": "Quenched from the melt with the learned potential PET-MAD, and partly relaxed in r²SCAN (our DFT code) with the channel's inner planes held. The barriers use this stack's line-up, HSE06 edges for the channel, and dielectric-dependent PBE0 edges for the vibrating glass. The channel is two mirrored halves, whose backs are capped with hydrogen and face each other across a gap.", "check_against_measurements": {"summary": "Barriers for holes were compared with 18 photoemission values from three groups, mostly of simple oxides on GaN. A change of insulator within one group's values was 0.63 eV off, against 1.03 eV for predicting no change, but among the metal oxides alone it was hardly better than predicting no change. Barriers for electrons failed the same check (1.6 eV off, no better than no change), and oxynitrides, the interface's own dipole and the other properties are unchecked.", "properties": {"barrier for holes": {"bar": "missed, with an error in a change of 0.63 eV, where 0.5 was allowed and predicting no change gives 1.03", "least_change_taken_as_resolved": "0.65 eV"}}, "failed": {"barrier for electrons": "an error in a change of 1.63 eV, against a bar of 0.50 and 1.60 for predicting no change"}}, "known_limit": "Against 12 measured cases on GaN and SiC, ten of this method's conduction edges were within about 0.8 eV, as often high as low. MgO's was about 3 eV too low, and that of an oxide of Al and Ti 1.5 eV too high. So a change in the barrier for electrons between insulators was no better than predicting none. Where our DFT code holds a lanthanide's 4f shell in the core, it uses pslibrary's PAW files with an added f projector. That projector was set by agreement with VASP, so a repeat in VASP isn't wholly independent.", "caveats": ["The learned potential treated Tm as Lu. DFT has Tm with its 4f shell in the core, so the edges leave out any 4f levels.", "By our own rule, a cell is partly crystallised if its cations' strongest Bragg peak is over half a perfect crystal's. Glassy ones have 0.15 to 0.4 of it, and some lie between.", "The hybrid's gaps of these glasses can miss those of real films by about 2 eV either way. Silica's is 9.9 eV against a measured 8.9 (Afanas'ev and Stesmans, 2000), and MgO's barriers on GaN are 2.3 eV for holes and 0.1 for electrons, against a measured 1.2 and 2.8 (Supardan and colleagues, 2019)."], "quench_ps": 13.8, "partly_crystallised": false, "strongest_bragg_peak_of_the_cations": 0.377, "barriers_ev": {"electrons": 1.231, "holes": -0.19}, "r2scan_gap_at_one_k_point_ev": 0.859, "largest_force_left_ev_angstrom": 0.36, "structure_from_learned_potential": {"lattice_angstrom": [[9.567, 5.524, 0.0], [-9.567, 5.524, 0.0], [0.0, 0.0, 47.123]], "sites_fractional": [["Ga", 0.0001, 0.51, 0.597], ["Ga", 0.1567, 0.8274, 0.5908], ["Ga", 0.0084, 0.9876, 0.6003], ["Ga", 0.1631, 0.3428, 0.5966], ["Ga", 0.3427, 0.665, 0.5955], ["Ga", 0.3315, 0.1786, 0.596], ["Ga", 0.5147, 0.5025, 0.5968], ["Ga", 0.6695, 0.8365, 0.5862], ["Ga", 0.4911, 0.9969, 0.5935], ["Ga", 0.6701, 0.3219, 0.5955], ["Ga", 0.8004, 0.6411, 0.5965], ["Ga", 0.8375, 0.1644, 0.5965], ["N", 0.1756, 0.6696, 0.5817], ["N", 0.323, 0.0025, 0.5822], ["N", 0.1604, 0.1687, 0.5835], ["N", 0.3404, 0.4962, 0.5827], ["N", 0.5006, 0.8349, 0.5806], ["N", 0.5046, 0.3308, 0.5822], ["N", 0.6616, 0.6687, 0.5781], ["N", 0.8438, 0.9991, 0.5833], ["N", 0.6655, 0.1547, 0.5811], ["N", 0.8274, 0.4939, 0.5813], ["N", 0.9824, 0.8138, 0.5826], ["N", 0.9961, 0.3387, 0.5823], ["Ga", 0.1673, 0.6655, 0.5399], ["Ga", 0.3323, 0.0016, 0.5398], ["Ga", 0.1655, 0.1672, 0.5414], ["Ga", 0.3346, 0.4986, 0.5409], ["Ga", 0.4981, 0.833, 0.5389], ["Ga", 0.501, 0.3332, 0.5406], ["Ga", 0.6662, 0.6649, 0.5379], ["Ga", 0.8378, 0.0029, 0.5402], ["Ga", 0.6674, 0.1661, 0.5401], ["Ga", 0.8329, 0.4993, 0.5403], ["Ga", 0.9958, 0.8311, 0.5405], ["Ga", 0.9998, 0.3345, 0.5409], ["N", 0.0, 0.5, 0.5267], ["N", 0.1667, 0.8333, 0.5267], ["N", 0.0, 0.0, 0.5267], ["N", 0.1667, 0.3333, 0.5267], ["N", 0.3333, 0.6667, 0.5267], ["N", 0.3333, 0.1667, 0.5267], ["N", 0.5, 0.5, 0.5267], ["N", 0.6667, 0.8333, 0.5267], ["N", 0.5, 0.0, 0.5267], ["N", 0.6667, 0.3333, 0.5267], ["N", 0.8333, 0.6667, 0.5267], ["N", 0.8333, 0.1667, 0.5267], ["Ga", 0.0, 0.5, 0.4852], ["Ga", 0.1667, 0.8333, 0.4852], ["Ga", 0.0, 0.0, 0.4852], ["Ga", 0.1667, 0.3333, 0.4852], ["Ga", 0.3333, 0.6667, 0.4852], ["Ga", 0.3333, 0.1667, 0.4852], ["Ga", 0.5, 0.5, 0.4852], ["Ga", 0.6667, 0.8333, 0.4852], ["Ga", 0.5, 0.0, 0.4852], ["Ga", 0.6667, 0.3333, 0.4852], ["Ga", 0.8333, 0.6667, 0.4852], ["Ga", 0.8333, 0.1667, 0.4852], ["N", 0.1667, 0.6667, 0.4716], ["N", 0.3333, 1.0, 0.4716], ["N", 0.1667, 0.1667, 0.4716], ["N", 0.3333, 0.5, 0.4716], ["N", 0.5, 0.8333, 0.4716], ["N", 0.5, 0.3333, 0.4716], ["N", 0.6667, 0.6667, 0.4716], ["N", 0.8333, 1.0, 0.4716], ["N", 0.6667, 0.1667, 0.4716], ["N", 0.8333, 0.5, 0.4716], ["N", 0.0, 0.8333, 0.4716], ["N", 1.0, 0.3333, 0.4716], ["Ga", 0.1667, 0.6667, 0.4301], ["Ga", 0.3333, 1.0, 0.4301], ["Ga", 0.1667, 0.1667, 0.4301], ["Ga", 0.3333, 0.5, 0.4301], ["Ga", 0.5, 0.8333, 0.4301], ["Ga", 0.5, 0.3333, 0.4301], ["Ga", 0.6667, 0.6667, 0.4301], ["Ga", 0.8333, 1.0, 0.4301], ["Ga", 0.6667, 0.1667, 0.4301], ["Ga", 0.8333, 0.5, 0.4301], ["Ga", 0.0, 0.8333, 0.4301], ["Ga", 1.0, 0.3333, 0.4301], ["N", 0.0, 0.5, 0.4165], ["N", 0.1667, 0.8333, 0.4165], ["N", 0.0, 0.0, 0.4165], ["N", 0.1667, 0.3333, 0.4165], ["N", 0.3333, 0.6667, 0.4165], ["N", 0.3333, 0.1667, 0.4165], ["N", 0.5, 0.5, 0.4165], ["N", 0.6667, 0.8333, 0.4165], ["N", 0.5, 0.0, 0.4165], ["N", 0.6667, 0.3333, 0.4165], ["N", 0.8333, 0.6667, 0.4165], ["N", 0.8333, 0.1667, 0.4165], ["Ga", 0.0, 0.5, 0.375], ["Ga", 0.1667, 0.8333, 0.375], ["Ga", 0.0, 0.0, 0.375], ["Ga", 0.1667, 0.3333, 0.375], ["Ga", 0.3333, 0.6667, 0.375], ["Ga", 0.3333, 0.1667, 0.375], ["Ga", 0.5, 0.5, 0.375], ["Ga", 0.6667, 0.8333, 0.375], ["Ga", 0.5, 0.0, 0.375], ["Ga", 0.6667, 0.3333, 0.375], ["Ga", 0.8333, 0.6667, 0.375], ["Ga", 0.8333, 0.1667, 0.375], ["N", 0.1667, 0.6667, 0.3614], ["N", 0.3333, 1.0, 0.3614], ["N", 0.1667, 0.1667, 0.3614], ["N", 0.3333, 0.5, 0.3614], ["N", 0.5, 0.8333, 0.3614], ["N", 0.5, 0.3333, 0.3614], ["N", 0.6667, 0.6667, 0.3614], ["N", 0.8333, 1.0, 0.3614], ["N", 0.6667, 0.1667, 0.3614], ["N", 0.8333, 0.5, 0.3614], ["N", 0.0, 0.8333, 0.3614], ["N", 1.0, 0.3333, 0.3614], ["H", 0.3333, 1.0, 0.3397], ["H", 0.1667, 0.1667, 0.3397], ["H", 0.3333, 0.5, 0.3397], ["H", 0.5, 0.8333, 0.3397], ["H", 0.6667, 0.6667, 0.3397], ["H", 0.6667, 0.1667, 0.3397], ["H", 0.8333, 0.5, 0.3397], ["H", 0.0, 0.8333, 0.3397], ["H", 1.0, 0.3333, 0.3397], ["Ga", 0.002, 0.5139, 0.9992], ["Ga", 0.17, 0.8361, 0.9999], ["Ga", 0.0004, 0.9988, 0.9989], ["Ga", 0.1642, 0.3413, 0.0004], ["Ga", 0.3351, 0.6705, 0.9982], ["Ga", 0.3345, 0.1699, 0.0071], ["Ga", 0.4953, 0.4977, 0.998], ["Ga", 0.6668, 0.8359, 0.0078], ["Ga", 0.501, 0.0072, 0.0022], ["Ga", 0.6755, 0.3381, 0.9952], ["Ga", 0.8231, 0.6609, 0.9998], ["Ga", 0.8315, 0.1691, 0.0025], ["N", 0.1735, 0.673, 0.0139], ["N", 0.332, 0.0026, 0.0154], ["N", 0.165, 0.1699, 0.0129], ["N", 0.334, 0.5039, 0.013], ["N", 0.4999, 0.8372, 0.0139], ["N", 0.5051, 0.336, 0.0124], ["N", 0.6594, 0.6645, 0.0139], ["N", 0.8368, 0.0012, 0.0147], ["N", 0.6669, 0.1728, 0.0144], ["N", 0.8307, 0.5018, 0.0138], ["N", 0.9966, 0.8303, 0.0121], ["N", 0.9976, 0.3409, 0.0136], ["Ga", 0.1674, 0.6669, 0.055], ["Ga", 0.3326, 0.9987, 0.0566], ["Ga", 0.165, 0.1671, 0.0556], ["Ga", 0.334, 0.5011, 0.0546], ["Ga", 0.4977, 0.833, 0.056], ["Ga", 0.5037, 0.3357, 0.055], ["Ga", 0.666, 0.6645, 0.0559], ["Ga", 0.8353, 0.0015, 0.0564], ["Ga", 0.6668, 0.1688, 0.0553], ["Ga", 0.833, 0.4993, 0.0547], ["Ga", 0.9994, 0.8323, 0.0544], ["Ga", 0.0, 0.3355, 0.0551], ["N", 0.0, 0.5, 0.0687], ["N", 0.1667, 0.8333, 0.0687], ["N", 0.0, 0.0, 0.0687], ["N", 0.1667, 0.3333, 0.0687], ["N", 0.3333, 0.6667, 0.0687], ["N", 0.3333, 0.1667, 0.0687], ["N", 0.5, 0.5, 0.0687], ["N", 0.6667, 0.8333, 0.0687], ["N", 0.5, 0.0, 0.0687], ["N", 0.6667, 0.3333, 0.0687], ["N", 0.8333, 0.6667, 0.0687], ["N", 0.8333, 0.1667, 0.0687], ["Ga", 0.0, 0.5, 0.1102], ["Ga", 0.1667, 0.8333, 0.1102], ["Ga", 0.0, 0.0, 0.1102], ["Ga", 0.1667, 0.3333, 0.1102], ["Ga", 0.3333, 0.6667, 0.1102], ["Ga", 0.3333, 0.1667, 0.1102], ["Ga", 0.5, 0.5, 0.1102], ["Ga", 0.6667, 0.8333, 0.1102], ["Ga", 0.5, 0.0, 0.1102], ["Ga", 0.6667, 0.3333, 0.1102], ["Ga", 0.8333, 0.6667, 0.1102], ["Ga", 0.8333, 0.1667, 0.1102], ["N", 0.1667, 0.6667, 0.1238], ["N", 0.3333, 1.0, 0.1238], ["N", 0.1667, 0.1667, 0.1238], ["N", 0.3333, 0.5, 0.1238], ["N", 0.5, 0.8333, 0.1238], ["N", 0.5, 0.3333, 0.1238], ["N", 0.6667, 0.6667, 0.1238], ["N", 0.8333, 1.0, 0.1238], ["N", 0.6667, 0.1667, 0.1238], ["N", 0.8333, 0.5, 0.1238], ["N", 0.0, 0.8333, 0.1238], ["N", 1.0, 0.3333, 0.1238], ["Ga", 0.1667, 0.6667, 0.1653], ["Ga", 0.3333, 1.0, 0.1653], ["Ga", 0.1667, 0.1667, 0.1653], ["Ga", 0.3333, 0.5, 0.1653], ["Ga", 0.5, 0.8333, 0.1653], ["Ga", 0.5, 0.3333, 0.1653], ["Ga", 0.6667, 0.6667, 0.1653], ["Ga", 0.8333, 1.0, 0.1653], ["Ga", 0.6667, 0.1667, 0.1653], ["Ga", 0.8333, 0.5, 0.1653], ["Ga", 0.0, 0.8333, 0.1653], ["Ga", 1.0, 0.3333, 0.1653], ["N", 0.0, 0.5, 0.1789], ["N", 0.1667, 0.8333, 0.1789], ["N", 0.0, 0.0, 0.1789], ["N", 0.1667, 0.3333, 0.1789], ["N", 0.3333, 0.6667, 0.1789], ["N", 0.3333, 0.1667, 0.1789], ["N", 0.5, 0.5, 0.1789], ["N", 0.6667, 0.8333, 0.1789], ["N", 0.5, 0.0, 0.1789], ["N", 0.6667, 0.3333, 0.1789], ["N", 0.8333, 0.6667, 0.1789], ["N", 0.8333, 0.1667, 0.1789], ["Ga", 0.0, 0.5, 0.2205], ["Ga", 0.1667, 0.8333, 0.2205], ["Ga", 0.0, 0.0, 0.2205], ["Ga", 0.1667, 0.3333, 0.2205], ["Ga", 0.3333, 0.6667, 0.2205], ["Ga", 0.3333, 0.1667, 0.2205], ["Ga", 0.5, 0.5, 0.2205], ["Ga", 0.6667, 0.8333, 0.2205], ["Ga", 0.5, 0.0, 0.2205], ["Ga", 0.6667, 0.3333, 0.2205], ["Ga", 0.8333, 0.6667, 0.2205], ["Ga", 0.8333, 0.1667, 0.2205], ["N", 0.1667, 0.6667, 0.234], ["N", 0.3333, 1.0, 0.234], ["N", 0.1667, 0.1667, 0.234], ["N", 0.3333, 0.5, 0.234], ["N", 0.5, 0.8333, 0.234], ["N", 0.5, 0.3333, 0.234], ["N", 0.6667, 0.6667, 0.234], ["N", 0.8333, 1.0, 0.234], ["N", 0.6667, 0.1667, 0.234], ["N", 0.8333, 0.5, 0.234], ["N", 0.0, 0.8333, 0.234], ["N", 1.0, 0.3333, 0.234], ["H", 0.3333, 1.0, 0.2557], ["H", 0.1667, 0.1667, 0.2557], ["H", 0.3333, 0.5, 0.2557], ["H", 0.5, 0.8333, 0.2557], ["H", 0.6667, 0.6667, 0.2557], ["H", 0.6667, 0.1667, 0.2557], ["H", 0.8333, 0.5, 0.2557], ["H", 0.0, 0.8333, 0.2557], ["H", 1.0, 0.3333, 0.2557], ["N", 0.5047, 0.4526, 0.6934], ["Tm", 0.0603, 0.8029, 0.8068], ["O", 0.0535, 0.4756, 0.6911], ["O", 0.9584, 0.1096, 0.8604], ["Tm", 0.671, 0.1543, 0.9388], ["O", 0.5707, 0.2789, 0.7367], ["Tm", 0.5036, 0.0541, 0.7342], ["O", 0.1733, 0.5066, 0.7849], ["O", 0.3275, 0.3308, 0.7532], ["O", 0.7782, 0.5428, 0.7588], ["O", 0.3547, 0.69, 0.9591], ["O", 0.1018, 0.1872, 0.8004], ["Tm", 0.2898, 0.1939, 0.8203], ["O", 0.1708, 0.22, 0.697], ["O", 0.9613, 0.7143, 0.7104], ["La", 0.1964, 0.4337, 0.7226], ["Tm", 0.8814, 0.7671, 0.7462], ["O", 0.1135, 0.7489, 0.7636], ["La", 0.1856, 0.6739, 0.8662], ["La", 0.8425, 0.419, 0.7243], ["O", 0.1484, 0.3614, 0.6356], ["O", 0.4448, 0.9674, 0.6314], ["O", 0.6566, 0.9763, 0.7353], ["Tm", 0.6416, 0.4819, 0.9327], ["O", 0.1237, 0.5079, 0.9057], ["La", 0.9309, 0.6989, 0.662], ["O", 0.7187, 0.8218, 0.8473], ["Tm", 0.919, 0.9989, 0.8203], ["Tm", 0.144, 0.1872, 0.6531], ["O", 0.9017, 0.616, 0.8323], ["N", 0.8637, 0.2303, 0.9078], ["O", 0.1971, 0.8739, 0.9617], ["O", 0.3998, 0.6419, 0.7526], ["Tm", 0.3502, 0.4846, 0.79], ["O", 0.4947, 0.0155, 0.964], ["Tm", 0.1826, 0.8242, 0.7199], ["O", 0.4803, 0.4733, 0.9596], ["O", 0.9628, 0.9911, 0.7403], ["Tm", 0.045, 0.3111, 0.88], ["N", 0.0094, 0.5633, 0.635], ["O", 0.3962, 0.6997, 0.877], ["O", 0.6774, 0.7201, 0.7362], ["Tm", 0.5072, 0.6117, 0.6611], ["O", 0.6477, 0.5381, 0.8482], ["La", 0.9835, 0.7871, 0.9392], ["O", 0.5068, 0.5098, 0.8996], ["Tm", 0.8338, 0.7189, 0.8636], ["O", 0.5749, 0.2783, 0.8941], ["Tm", 0.5736, 0.4934, 0.7414], ["Tm", 0.2964, 0.0017, 0.6517], ["La", 0.7915, 0.3814, 0.8593], ["O", 0.0016, 0.999, 0.9597], ["O", 0.7712, 0.05, 0.802], ["O", 0.3795, 0.6637, 0.6332], ["Tm", 0.45, 0.0651, 0.8811], ["O", 0.0159, 0.5812, 0.9629], ["O", 0.3906, 0.8651, 0.7122], ["La", 0.6351, 0.0226, 0.6609], ["O", 0.4433, 0.6974, 0.8103], ["O", 0.8581, 0.5653, 0.9019], ["Tm", 0.4772, 0.367, 0.8676], ["O", 0.23, 0.7828, 0.8233], ["O", 0.5397, 0.9837, 0.91], ["O", 0.7826, 0.6542, 0.9612], ["O", 0.1457, 0.3481, 0.9619], ["O", 0.5676, 0.5566, 0.7858], ["Tm", 0.2056, 0.6241, 0.6605], ["Tm", 0.1577, 0.1068, 0.7599], ["O", 0.0113, 0.428, 0.8491], ["Tm", 0.8932, 0.3558, 0.6567], ["O", 0.887, 0.8604, 0.9005], ["O", 0.7872, 0.4563, 0.6786], ["O", 0.0211, 0.8999, 0.8449], ["Tm", 0.3503, 0.8575, 0.9375], ["O", 0.3185, 0.1436, 0.8619], ["La", 0.5813, 0.1132, 0.8071], ["O", 0.8454, 0.1492, 0.6355], ["La", 0.7233, 0.9864, 0.8806], ["O", 0.8738, 0.8237, 0.7912], ["La", 0.6377, 0.8188, 0.7794], ["N", 0.6489, 0.5594, 0.6301], ["O", 0.2106, 0.0191, 0.7942], ["Tm", 0.3731, 0.2386, 0.71], ["N", 0.072, 0.9663, 0.6374], ["Tm", 0.9314, 0.4533, 0.9285], ["O", 0.618, 0.096, 0.8547], ["O", 0.5121, 0.284, 0.8192], ["La", 0.1095, 0.0298, 0.8862], ["La", 0.3257, 0.505, 0.9282], ["O", 0.4518, 0.1411, 0.6815], ["O", 0.2463, 0.8912, 0.8987], ["Tm", 0.2883, 0.7329, 0.7836], ["Tm", 0.5027, 0.6433, 0.8484], ["O", 0.3511, 0.4158, 0.8358], ["O", 0.1592, 0.2458, 0.907], ["N", 0.7072, 0.351, 0.9554], ["N", 0.9569, 0.2986, 0.7451], ["Tm", 0.7066, 0.4967, 0.8042], ["O", 0.6883, 0.2828, 0.6331], ["O", 0.348, 0.6042, 0.6901], ["O", 0.8178, 0.137, 0.9644], ["O", 0.629, 0.8182, 0.6758], ["Tm", 0.5849, 0.3622, 0.6596], ["Tm", 0.9967, 0.1723, 0.9412], ["Tm", 0.8659, 0.1055, 0.7236], ["O", 0.7872, 0.1947, 0.692], ["O", 0.4609, 0.9441, 0.7739], ["O", 0.7732, 0.3375, 0.809], ["Tm", 0.5148, 0.7668, 0.716], ["La", 0.9687, 0.315, 0.795], ["O", 0.2736, 0.0353, 0.7322], ["O", 0.3459, 0.217, 0.6361], ["O", 0.1816, 0.8027, 0.6724]]}, "structure_after_r2scan": {"lattice_angstrom": [[9.567, 5.524, 0.0], [-9.567, 5.524, 0.0], [0.0, 0.0, 47.123]], "sites_fractional": [["Ga", 0.0052, 0.5129, 0.5954], ["Ga", 0.1402, 0.7969, 0.5985], ["Ga", 0.0057, 0.9835, 0.5998], ["Ga", 0.1632, 0.3424, 0.5969], ["Ga", 0.342, 0.6616, 0.5959], ["Ga", 0.3267, 0.1765, 0.5967], ["Ga", 0.5161, 0.501, 0.5972], ["Ga", 0.6677, 0.8334, 0.5867], ["Ga", 0.4882, 0.992, 0.5957], ["Ga", 0.6746, 0.3203, 0.5958], ["Ga", 0.8016, 0.6422, 0.5965], ["Ga", 0.8384, 0.1603, 0.5968], ["N", 0.1796, 0.6639, 0.5797], ["N", 0.3155, 0.9931, 0.5857], ["N", 0.1581, 0.1674, 0.5831], ["N", 0.341, 0.4937, 0.5829], ["N", 0.4995, 0.8331, 0.5811], ["N", 0.505, 0.3272, 0.5829], ["N", 0.6603, 0.6664, 0.5777], ["N", 0.8418, 0.9955, 0.5825], ["N", 0.6641, 0.1501, 0.5819], ["N", 0.8285, 0.4934, 0.5813], ["N", 0.9833, 0.8098, 0.5831], ["N", 0.9945, 0.3367, 0.5824], ["Ga", 0.1685, 0.6672, 0.5396], ["Ga", 0.3289, 0.9988, 0.5421], ["Ga", 0.1652, 0.1671, 0.5415], ["Ga", 0.3346, 0.4987, 0.5413], ["Ga", 0.4976, 0.8332, 0.5395], ["Ga", 0.501, 0.3326, 0.5411], ["Ga", 0.6664, 0.665, 0.5379], ["Ga", 0.8373, 0.0021, 0.5403], ["Ga", 0.6667, 0.1647, 0.5407], ["Ga", 0.8329, 0.4995, 0.5405], ["Ga", 0.9976, 0.8301, 0.5415], ["Ga", 0.9996, 0.3346, 0.541], ["N", 0.0, 0.5, 0.5267], ["N", 0.1667, 0.8333, 0.5267], ["N", 0.0, 0.0, 0.5267], ["N", 0.1667, 0.3333, 0.5267], ["N", 0.3333, 0.6667, 0.5267], ["N", 0.3333, 0.1667, 0.5267], ["N", 0.5, 0.5, 0.5267], ["N", 0.6667, 0.8333, 0.5267], ["N", 0.5, 0.0, 0.5267], ["N", 0.6667, 0.3333, 0.5267], ["N", 0.8333, 0.6667, 0.5267], ["N", 0.8333, 0.1667, 0.5267], ["Ga", 0.0, 0.5, 0.4852], ["Ga", 0.1667, 0.8333, 0.4852], ["Ga", 0.0, 0.0, 0.4852], ["Ga", 0.1667, 0.3333, 0.4852], ["Ga", 0.3333, 0.6667, 0.4852], ["Ga", 0.3333, 0.1667, 0.4852], ["Ga", 0.5, 0.5, 0.4852], ["Ga", 0.6667, 0.8333, 0.4852], ["Ga", 0.5, 0.0, 0.4852], ["Ga", 0.6667, 0.3333, 0.4852], ["Ga", 0.8333, 0.6667, 0.4852], ["Ga", 0.8333, 0.1667, 0.4852], ["N", 0.1667, 0.6667, 0.4716], ["N", 0.3333, 1.0, 0.4716], ["N", 0.1667, 0.1667, 0.4716], ["N", 0.3333, 0.5, 0.4716], ["N", 0.5, 0.8333, 0.4716], ["N", 0.5, 0.3333, 0.4716], ["N", 0.6667, 0.6667, 0.4716], ["N", 0.8333, 1.0, 0.4716], ["N", 0.6667, 0.1667, 0.4716], ["N", 0.8333, 0.5, 0.4716], ["N", 0.0, 0.8333, 0.4716], ["N", 1.0, 0.3333, 0.4716], ["Ga", 0.1667, 0.6667, 0.4301], ["Ga", 0.3333, 1.0, 0.4301], ["Ga", 0.1667, 0.1667, 0.4301], ["Ga", 0.3333, 0.5, 0.4301], ["Ga", 0.5, 0.8333, 0.4301], ["Ga", 0.5, 0.3333, 0.4301], ["Ga", 0.6667, 0.6667, 0.4301], ["Ga", 0.8333, 1.0, 0.4301], ["Ga", 0.6667, 0.1667, 0.4301], ["Ga", 0.8333, 0.5, 0.4301], ["Ga", 0.0, 0.8333, 0.4301], ["Ga", 1.0, 0.3333, 0.4301], ["N", 0.0, 0.5, 0.4165], ["N", 0.1667, 0.8333, 0.4165], ["N", 0.0, 0.0, 0.4165], ["N", 0.1667, 0.3333, 0.4165], ["N", 0.3333, 0.6667, 0.4165], ["N", 0.3333, 0.1667, 0.4165], ["N", 0.5, 0.5, 0.4165], ["N", 0.6667, 0.8333, 0.4165], ["N", 0.5, 0.0, 0.4165], ["N", 0.6667, 0.3333, 0.4165], ["N", 0.8333, 0.6667, 0.4165], ["N", 0.8333, 0.1667, 0.4165], ["Ga", 0.0, 0.5, 0.375], ["Ga", 0.1667, 0.8333, 0.375], ["Ga", 0.0, 0.0, 0.375], ["Ga", 0.1667, 0.3333, 0.375], ["Ga", 0.3333, 0.6667, 0.375], ["Ga", 0.3333, 0.1667, 0.375], ["Ga", 0.5, 0.5, 0.375], ["Ga", 0.6667, 0.8333, 0.375], ["Ga", 0.5, 0.0, 0.375], ["Ga", 0.6667, 0.3333, 0.375], ["Ga", 0.8333, 0.6667, 0.375], ["Ga", 0.8333, 0.1667, 0.375], ["N", 0.1667, 0.6667, 0.3614], ["N", 0.3333, 1.0, 0.3614], ["N", 0.1667, 0.1667, 0.3614], ["N", 0.3333, 0.5, 0.3614], ["N", 0.5, 0.8333, 0.3614], ["N", 0.5, 0.3333, 0.3614], ["N", 0.6667, 0.6667, 0.3614], ["N", 0.8333, 1.0, 0.3614], ["N", 0.6667, 0.1667, 0.3614], ["N", 0.8333, 0.5, 0.3614], ["N", 0.0, 0.8333, 0.3614], ["N", 1.0, 0.3333, 0.3614], ["H", 0.3333, 1.0, 0.3397], ["H", 0.1667, 0.1667, 0.3397], ["H", 0.3333, 0.5, 0.3397], ["H", 0.5, 0.8333, 0.3397], ["H", 0.6667, 0.6667, 0.3397], ["H", 0.6667, 0.1667, 0.3397], ["H", 0.8333, 0.5, 0.3397], ["H", 0.0, 0.8333, 0.3397], ["H", 1.0, 0.3333, 0.3397], ["Ga", 0.003, 0.5137, 0.9994], ["Ga", 0.1733, 0.836, 0.9995], ["Ga", 0.0021, 0.9979, 0.9987], ["Ga", 0.1641, 0.3397, 0.9997], ["Ga", 0.3358, 0.6687, 0.9985], ["Ga", 0.336, 0.17, 0.0065], ["Ga", 0.4959, 0.4974, 0.9984], ["Ga", 0.6677, 0.8356, 0.0069], ["Ga", 0.5035, 0.0068, 0.0007], ["Ga", 0.6767, 0.3373, 0.9949], ["Ga", 0.8261, 0.6621, 0.0002], ["Ga", 0.8328, 0.1705, 0.0004], ["N", 0.1749, 0.6728, 0.0142], ["N", 0.3354, 0.0033, 0.0148], ["N", 0.1663, 0.1695, 0.013], ["N", 0.3335, 0.5019, 0.0132], ["N", 0.501, 0.8368, 0.0138], ["N", 0.506, 0.3358, 0.0127], ["N", 0.6611, 0.6651, 0.0141], ["N", 0.8376, 0.0023, 0.0137], ["N", 0.6685, 0.1712, 0.0139], ["N", 0.8321, 0.5019, 0.014], ["N", 0.0, 0.8309, 0.0125], ["N", 0.9984, 0.3404, 0.0134], ["Ga", 0.1675, 0.6669, 0.0549], ["Ga", 0.3333, 0.9989, 0.056], ["Ga", 0.1654, 0.1674, 0.0553], ["Ga", 0.3335, 0.5006, 0.0544], ["Ga", 0.498, 0.8333, 0.0555], ["Ga", 0.5038, 0.3354, 0.0547], ["Ga", 0.666, 0.6647, 0.0557], ["Ga", 0.8354, 0.0021, 0.0556], ["Ga", 0.6672, 0.1686, 0.0546], ["Ga", 0.833, 0.4992, 0.0546], ["Ga", 0.0, 0.8324, 0.0542], ["Ga", 0.9997, 0.3352, 0.0546], ["N", 0.0, 0.5, 0.0687], ["N", 0.1667, 0.8333, 0.0687], ["N", 0.0, 0.0, 0.0687], ["N", 0.1667, 0.3333, 0.0687], ["N", 0.3333, 0.6667, 0.0687], ["N", 0.3333, 0.1667, 0.0687], ["N", 0.5, 0.5, 0.0687], ["N", 0.6667, 0.8333, 0.0687], ["N", 0.5, 0.0, 0.0687], ["N", 0.6667, 0.3333, 0.0687], ["N", 0.8333, 0.6667, 0.0687], ["N", 0.8333, 0.1667, 0.0687], ["Ga", 0.0, 0.5, 0.1102], ["Ga", 0.1667, 0.8333, 0.1102], ["Ga", 0.0, 0.0, 0.1102], ["Ga", 0.1667, 0.3333, 0.1102], ["Ga", 0.3333, 0.6667, 0.1102], ["Ga", 0.3333, 0.1667, 0.1102], ["Ga", 0.5, 0.5, 0.1102], ["Ga", 0.6667, 0.8333, 0.1102], ["Ga", 0.5, 0.0, 0.1102], ["Ga", 0.6667, 0.3333, 0.1102], ["Ga", 0.8333, 0.6667, 0.1102], ["Ga", 0.8333, 0.1667, 0.1102], ["N", 0.1667, 0.6667, 0.1238], ["N", 0.3333, 1.0, 0.1238], ["N", 0.1667, 0.1667, 0.1238], ["N", 0.3333, 0.5, 0.1238], ["N", 0.5, 0.8333, 0.1238], ["N", 0.5, 0.3333, 0.1238], ["N", 0.6667, 0.6667, 0.1238], ["N", 0.8333, 1.0, 0.1238], ["N", 0.6667, 0.1667, 0.1238], ["N", 0.8333, 0.5, 0.1238], ["N", 0.0, 0.8333, 0.1238], ["N", 1.0, 0.3333, 0.1238], ["Ga", 0.1667, 0.6667, 0.1653], ["Ga", 0.3333, 1.0, 0.1653], ["Ga", 0.1667, 0.1667, 0.1653], ["Ga", 0.3333, 0.5, 0.1653], ["Ga", 0.5, 0.8333, 0.1653], ["Ga", 0.5, 0.3333, 0.1653], ["Ga", 0.6667, 0.6667, 0.1653], ["Ga", 0.8333, 1.0, 0.1653], ["Ga", 0.6667, 0.1667, 0.1653], ["Ga", 0.8333, 0.5, 0.1653], ["Ga", 0.0, 0.8333, 0.1653], ["Ga", 1.0, 0.3333, 0.1653], ["N", 0.0, 0.5, 0.1789], ["N", 0.1667, 0.8333, 0.1789], ["N", 0.0, 0.0, 0.1789], ["N", 0.1667, 0.3333, 0.1789], ["N", 0.3333, 0.6667, 0.1789], ["N", 0.3333, 0.1667, 0.1789], ["N", 0.5, 0.5, 0.1789], ["N", 0.6667, 0.8333, 0.1789], ["N", 0.5, 0.0, 0.1789], ["N", 0.6667, 0.3333, 0.1789], ["N", 0.8333, 0.6667, 0.1789], ["N", 0.8333, 0.1667, 0.1789], ["Ga", 0.0, 0.5, 0.2205], ["Ga", 0.1667, 0.8333, 0.2205], ["Ga", 0.0, 0.0, 0.2205], ["Ga", 0.1667, 0.3333, 0.2205], ["Ga", 0.3333, 0.6667, 0.2205], ["Ga", 0.3333, 0.1667, 0.2205], ["Ga", 0.5, 0.5, 0.2205], ["Ga", 0.6667, 0.8333, 0.2205], ["Ga", 0.5, 0.0, 0.2205], ["Ga", 0.6667, 0.3333, 0.2205], ["Ga", 0.8333, 0.6667, 0.2205], ["Ga", 0.8333, 0.1667, 0.2205], ["N", 0.1667, 0.6667, 0.234], ["N", 0.3333, 1.0, 0.234], ["N", 0.1667, 0.1667, 0.234], ["N", 0.3333, 0.5, 0.234], ["N", 0.5, 0.8333, 0.234], ["N", 0.5, 0.3333, 0.234], ["N", 0.6667, 0.6667, 0.234], ["N", 0.8333, 1.0, 0.234], ["N", 0.6667, 0.1667, 0.234], ["N", 0.8333, 0.5, 0.234], ["N", 0.0, 0.8333, 0.234], ["N", 1.0, 0.3333, 0.234], ["H", 0.3333, 1.0, 0.2557], ["H", 0.1667, 0.1667, 0.2557], ["H", 0.3333, 0.5, 0.2557], ["H", 0.5, 0.8333, 0.2557], ["H", 0.6667, 0.6667, 0.2557], ["H", 0.6667, 0.1667, 0.2557], ["H", 0.8333, 0.5, 0.2557], ["H", 0.0, 0.8333, 0.2557], ["H", 1.0, 0.3333, 0.2557], ["N", 0.5209, 0.4628, 0.6926], ["Tm", 0.0571, 0.7887, 0.8081], ["O", 0.0799, 0.5215, 0.6911], ["O", 0.9768, 0.1075, 0.8568], ["Tm", 0.6641, 0.1521, 0.9345], ["O", 0.5778, 0.2931, 0.7341], ["Tm", 0.4995, 0.0691, 0.7304], ["O", 0.1782, 0.5146, 0.7817], ["O", 0.3353, 0.3478, 0.7484], ["O", 0.7812, 0.5479, 0.7597], ["O", 0.3553, 0.682, 0.9597], ["O", 0.1483, 0.2386, 0.7975], ["Tm", 0.3076, 0.1937, 0.8195], ["O", 0.1471, 0.2194, 0.6978], ["O", 0.9603, 0.7282, 0.7117], ["La", 0.2033, 0.4613, 0.725], ["Tm", 0.8821, 0.7763, 0.7486], ["O", 0.122, 0.7542, 0.765], ["La", 0.1732, 0.6635, 0.866], ["La", 0.8516, 0.4398, 0.7236], ["O", 0.1364, 0.3662, 0.6351], ["O", 0.4557, 0.9699, 0.6345], ["O", 0.662, 0.013, 0.7249], ["Tm", 0.6511, 0.4911, 0.9349], ["O", 0.1172, 0.4941, 0.906], ["La", 0.939, 0.7286, 0.6627], ["O", 0.6934, 0.7825, 0.8501], ["Tm", 0.9631, 0.0133, 0.8149], ["Tm", 0.0975, 0.1766, 0.6534], ["O", 0.9119, 0.6085, 0.8343], ["N", 0.8653, 0.2189, 0.9039], ["O", 0.2045, 0.8704, 0.9616], ["O", 0.4133, 0.6568, 0.7556], ["Tm", 0.339, 0.4704, 0.7918], ["O", 0.5015, 0.0084, 0.9624], ["Tm", 0.1818, 0.8347, 0.7214], ["O", 0.4832, 0.4756, 0.9602], ["O", 0.9632, 0.004, 0.7455], ["Tm", 0.0594, 0.3068, 0.8778], ["N", 0.0481, 0.6178, 0.631], ["O", 0.3737, 0.674, 0.8829], ["O", 0.6792, 0.7306, 0.7401], ["Tm", 0.5163, 0.6211, 0.6619], ["O", 0.6535, 0.4912, 0.8512], ["La", 0.9923, 0.7847, 0.9386], ["O", 0.5154, 0.5128, 0.9004], ["Tm", 0.8287, 0.7028, 0.8644], ["O", 0.5704, 0.2438, 0.8961], ["Tm", 0.5734, 0.4949, 0.7416], ["Tm", 0.3078, 0.0213, 0.651], ["La", 0.795, 0.3683, 0.8608], ["O", 0.0043, 0.9957, 0.9598], ["O", 0.79, 0.0407, 0.8021], ["O", 0.3831, 0.6656, 0.6335], ["Tm", 0.4483, 0.0371, 0.878], ["O", 0.017, 0.5783, 0.9632], ["O", 0.38, 0.8606, 0.7105], ["La", 0.6598, 0.0432, 0.6636], ["O", 0.4248, 0.6744, 0.8154], ["O", 0.8622, 0.5597, 0.904], ["Tm", 0.4751, 0.3481, 0.8734], ["O", 0.2431, 0.7975, 0.8248], ["O", 0.5418, 0.9653, 0.908], ["O", 0.7898, 0.6613, 0.9619], ["O", 0.143, 0.3408, 0.9613], ["O", 0.5582, 0.5408, 0.7881], ["Tm", 0.2432, 0.6788, 0.6646], ["Tm", 0.1686, 0.1272, 0.7579], ["O", 0.0239, 0.4264, 0.8476], ["Tm", 0.9324, 0.3872, 0.6554], ["O", 0.8945, 0.856, 0.9003], ["O", 0.8142, 0.4775, 0.6763], ["O", 0.0144, 0.885, 0.8454], ["Tm", 0.355, 0.8469, 0.9361], ["O", 0.3295, 0.1294, 0.8602], ["La", 0.6009, 0.1074, 0.8039], ["O", 0.867, 0.1451, 0.6354], ["La", 0.7388, 0.984, 0.8771], ["O", 0.8621, 0.8024, 0.7946], ["La", 0.6377, 0.7888, 0.7886], ["N", 0.6544, 0.5636, 0.6296], ["O", 0.1588, 0.0127, 0.7956], ["Tm", 0.3664, 0.2544, 0.7056], ["N", 0.0525, 0.9652, 0.638], ["Tm", 0.9345, 0.442, 0.9298], ["O", 0.6228, 0.0847, 0.8522], ["O", 0.5107, 0.2646, 0.8085], ["La", 0.1155, 0.021, 0.8843], ["La", 0.3239, 0.5009, 0.9278], ["O", 0.465, 0.1539, 0.6812], ["O", 0.2397, 0.8765, 0.8987], ["Tm", 0.3009, 0.7404, 0.7842], ["Tm", 0.4813, 0.6177, 0.8547], ["O", 0.3556, 0.3963, 0.8402], ["O", 0.1717, 0.2427, 0.9064], ["N", 0.7036, 0.3475, 0.9555], ["N", 0.9595, 0.3168, 0.7453], ["Tm", 0.7037, 0.4815, 0.8043], ["O", 0.7158, 0.2957, 0.633], ["O", 0.3652, 0.6185, 0.6916], ["O", 0.8256, 0.1532, 0.962], ["O", 0.6391, 0.8286, 0.6763], ["Tm", 0.6108, 0.3788, 0.6602], ["Tm", 0.9981, 0.1641, 0.9393], ["Tm", 0.8841, 0.1271, 0.7229], ["O", 0.8402, 0.2303, 0.6879], ["O", 0.4643, 0.9504, 0.7703], ["O", 0.7803, 0.3339, 0.8106], ["Tm", 0.5284, 0.7862, 0.7185], ["La", 0.9785, 0.3261, 0.795], ["O", 0.2793, 0.0516, 0.7314], ["O", 0.3266, 0.2184, 0.6365], ["O", 0.1813, 0.8363, 0.6739]]}, "definitions": "The barrier for holes is the channel's valence edge less the insulator's, and that for electrons is the insulator's conduction edge less the channel's. By our own rule, the glass's valence edge passes over one filled level for every 20 anions, which in oxides usually puts it 0.2 to 0.7 eV under the highest, and with nitrogen can put it further. Its conduction edge passes over up to as many empty levels that are spread over fewer than ten atoms.", "run_times": ["r²SCAN and HSE06 on the channel's crystal in our DFT code (4 atoms): 11 s on 16 vCPUs (Intel Xeon).", "melt, quench and vibrations of the glass with PET-MAD, 6 runs (97 atoms): 993 to 2,987 s each on 4 vCPUs (AMD EPYC, Intel Xeon).", "r²SCAN relaxation of the glass in our DFT code, 6 runs (97 atoms): 182 to 923 s each on 16 vCPUs (AMD EPYC, Intel Xeon).", "levels of the glass in our DFT code, once with HSE06 and twice with dielectric-dependent PBE0, 6 runs (97 atoms): 268 to 730 s each on 16 vCPUs (AMD EPYC, Intel Xeon).", "melt and quench of the insulator on the channel with PET-MAD, 10 runs (281 atoms): 1,071 to 1,629 s each on 16 vCPUs (AMD EPYC).", "r²SCAN relaxation of the stack in our DFT code, 10 runs (371 atoms): 504 to 968 s each on 16 vCPUs (AMD EPYC, Intel Xeon)."]}